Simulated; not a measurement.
{"formula": "LaMgPd4Ga2", "space_group": "R-3m", "property": "electric field gradients and quadrupole couplings", "method": {"name": "r²SCAN", "program": "our DFT code", "known_error": "In our tests on 74 crystals, 83 quadrupole couplings of various elements lay typically 10% from the measured ones, and within 25% four times in five, though small ones can be far off."}, "notes": ["The gradients are for atoms at rest. Vzz is the tensor's principal value of largest size. A coupling is the size of eQVzz/h, for the isotope's tabulated quadrupole moment Q (Stone, IAEA, INDC(NDS)-0833, 2021). A site's number counts its element's sites in the structure's order."], "caution": "Some of these results are doubtful; see the notes after them.", "structure": {"cell": {"a": 4.325, "c": 26.448}, "sites": [["La", "3a", 0, 0, 0], ["Mg", "3b", 0, 0, 0.5], ["Pd", "6c", 0, 0, 0.1317], ["Pd", "6c", 0, 0, 0.4032], ["Ga", "6c", 0, 0, 0.2366]], "relaxed_in": "r²SCAN", "starting_structure": "a calculated one from the Alexandria database"}, "values": {"sites": {"La": {"Vzz_1e21_V_per_m2": -13.4, "asymmetry": 0.0, "isotope": "139La", "quadrupole_coupling_size_MHz": 66.9, "highest_NQR_line_MHz": 14.3}, "Mg": {"Vzz_1e21_V_per_m2": 0.28, "asymmetry": 0.0, "isotope": "25Mg", "quadrupole_coupling_size_MHz": 1.34, "highest_NQR_line_MHz": 0.403}, "Pd1": {"Vzz_1e21_V_per_m2": -0.06, "asymmetry": 0.0, "isotope": "105Pd", "quadrupole_coupling_size_MHz": 0.918, "highest_NQR_line_MHz": 0.275}, "Pd2": {"Vzz_1e21_V_per_m2": 5.28, "asymmetry": 0.0, "isotope": "105Pd", "quadrupole_coupling_size_MHz": 84.2, "highest_NQR_line_MHz": 25.3}, "Ga": {"Vzz_1e21_V_per_m2": 4.9, "asymmetry": 0.0, "Vzz_axis": "along c (towards a neighbouring Pd)", "isotope": "69Ga", "quadrupole_coupling_size_MHz": 20.3, "highest_NQR_line_MHz": 10.1}}}, "ground_state": {"method": "r²SCAN", "program": "our DFT code", "energy_above_hull_meV_per_atom": 51, "magnetic_order": "none"}, "notes_on_the_results": {"notes": ["By Löwdin's projections, Ga's p orbital along the axis of Vzz holds 0.78 electrons, and the two across it 0.86 each on average. These counts move charge from anions to cations, so they compare only between sites with like neighbours, and to about 0.03 electron. In our tests an imbalance of under 0.2 electron followed the gradient poorly.", "The gradient at Pd1 and Pd2 is what is left of large parts that cancel. In our repeats of gradients over 0.3 × 10²¹ V/m² that passed our other checks, our DFT code's and VASP's sizes differed by over a quarter at 3 of 36 sites of Pd and 12 of 55 of Pt.", "At La, Mg, Pd1 and Pd2, a coarser mesh of k-points may change the gradient by up to a quarter, or by 0.04 × 10²¹ V/m² where it is small."]}, "run_times": {"this_property": ["Our DFT code, r²SCAN single point with electric field gradients (8 atoms, 3,200 k-points): 22 s on 16 vCPUs (AMD EPYC).", "Our DFT code, r²SCAN single point with electric field gradients (8 atoms, 1,350 k-points): 27 s on 4 vCPUs (AMD EPYC).", "Our DFT code, r²SCAN single point (8 atoms, 722 k-points): 22 s on 4 vCPUs (AMD EPYC).", "Together these used 9.1 vCPU-minutes."]}}